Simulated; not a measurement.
{"material": "amorphous Si₀.₆Ca₀.₄O₁.₆ on GaN", "family": "amorphous insulators on GaN and silicon carbide", "design": {"channel": "GaN", "host": "Si", "guest": "Ca", "share": 0.4, "nitrogen": 0}, "what": "one cell of amorphous Si₀.₆Ca₀.₄O₁.₆", "formula": "Ca18O72Si27", "method": "Quenched from the melt with the learned potential PET-MAD, which also gave the vibrations, and relaxed with its cell in r²SCAN (our DFT code). The gap with vibrations is from one snapshot, so its difference from the gap at rest is noisy. A gap is at Γ. It passes over one filled level for every 20 anions, and up to as many empty ones that are spread over fewer than ten atoms. The optical permittivity is from r²SCAN in VASP.", "check_against_measurements": {"summary": "Barriers for holes were compared with 18 photoemission values from three groups, mostly of simple oxides on GaN. A change of insulator within one group's values was 0.63 eV off, against 1.03 eV for predicting no change, but among the metal oxides alone it was hardly better than predicting no change. Barriers for electrons failed the same check (1.6 eV off, no better than no change), and oxynitrides, the interface's own dipole and the other properties are unchecked.", "properties": {"barrier for holes": {"bar": "missed, with an error in a change of 0.63 eV, where 0.5 was allowed and predicting no change gives 1.03", "least_change_taken_as_resolved": "0.65 eV"}}, "failed": {"barrier for electrons": "an error in a change of 1.63 eV, against a bar of 0.50 and 1.60 for predicting no change"}}, "known_limit": "Against 12 measured cases on GaN and SiC, ten of this method's conduction edges were within about 0.8 eV, as often high as low. MgO's was about 3 eV too low, and that of an oxide of Al and Ti 1.5 eV too high. So a change in the barrier for electrons between insulators was no better than predicting none.", "caveats": ["By our own rule, a cell is partly crystallised if its cations' strongest Bragg peak is over half a perfect crystal's. Glassy ones have 0.15 to 0.4 of it, and some lie between.", "The hybrid's gaps of these glasses can miss those of real films by about 2 eV either way. Silica's is 9.9 eV against a measured 8.9 (Afanas'ev and Stesmans, 2000), and MgO's barriers on GaN are 2.3 eV for holes and 0.1 for electrons, against a measured 1.2 and 2.8 (Supardan and colleagues, 2019)."], "quench_ps": 13.8, "partly_crystallised": false, "density_g_cm3": 2.608, "optical_permittivity_zz": 2.481, "gap_ev": {"r2scan": 5.088, "hse06": 6.155, "dielectric_dependent_pbe0": 8.4, "dielectric_dependent_pbe0_with_vibrations": 8.076}, "cations": {"Ca": {"anions_around": 5.722, "median_bond_angstrom": 2.38}, "Si": {"anions_around": 4.037, "median_bond_angstrom": 1.635}}, "largest_force_left_ev_angstrom": 0.06, "structure_from_learned_potential": {"lattice_angstrom": [[11.951, 0.0, 0.0], [0.0, 11.951, 0.0], [0.0, 0.0, 11.951]], "sites_fractional": [["O", 0.2057, 0.6377, 0.1181], ["O", 0.8882, 0.745, 0.6602], ["O", 0.513, 0.5795, 0.7961], ["O", 0.4157, 0.4638, 0.3215], ["Ca", 0.1696, 0.227, 0.5616], ["O", 0.5872, 0.1743, 0.7776], ["O", 0.5798, 0.7546, 0.6842], ["Ca", 0.1731, 0.1606, 0.19], ["Si", 0.912, 0.1244, 0.6815], ["Ca", 0.3809, 0.5746, 0.5039], ["O", 0.9441, 0.1231, 0.0609], ["Ca", 0.9003, 0.6356, 0.8017], ["Si", 0.4523, 0.814, 0.0457], ["O", 0.8415, 0.4534, 0.534], ["Ca", 0.694, 0.8696, 0.262], ["O", 0.9913, 0.7071, 0.4593], ["Ca", 0.1166, 0.807, 0.0893], ["Si", 0.7202, 0.417, 0.2096], ["Si", 0.2647, 0.2209, 0.8943], ["Ca", 0.2443, 0.7616, 0.7789], ["O", 0.0271, 0.0418, 0.2443], ["O", 0.5759, 0.4731, 0.4494], ["O", 0.9845, 0.3669, 0.9488], ["O", 0.9501, 0.9181, 0.4089], ["Si", 0.001, 0.728, 0.5952], ["Si", 0.9211, 0.0266, 0.3348], ["O", 0.0835, 0.2641, 0.3555], ["O", 0.8387, 0.9897, 0.2231], ["O", 0.7805, 0.3068, 0.2602], ["O", 0.2109, 0.4298, 0.2889], ["O", 0.3297, 0.5958, 0.9213], ["Ca", 0.4779, 0.3254, 0.0586], ["O", 0.2749, 0.5962, 0.6778], ["Si", 0.5573, 0.501, 0.3145], ["Si", 0.52, 0.9503, 0.4247], ["O", 0.1781, 0.0015, 0.0677], ["Si", 0.2064, 0.5957, 0.9918], ["Si", 0.6274, 0.6441, 0.7444], ["O", 0.3987, 0.8763, 0.7382], ["O", 0.9659, 0.9086, 0.049], ["O", 0.5796, 0.3989, 0.2153], ["O", 0.603, 0.9692, 0.6965], ["O", 0.9653, 0.9979, 0.6736], ["O", 0.1944, 0.5466, 0.4846], ["O", 0.3597, 0.1711, 0.5856], ["Ca", 0.6985, 0.4669, 0.9219], ["Si", 0.7587, 0.4569, 0.6389], ["O", 0.5392, 0.2544, 0.4724], ["O", 0.3342, 0.7048, 0.3671], ["O", 0.0544, 0.7747, 0.2633], ["O", 0.1678, 0.0379, 0.5891], ["O", 0.3648, 0.308, 0.9053], ["Si", 0.5129, 0.8708, 0.6694], ["Si", 0.9432, 0.0105, 0.1311], ["Si", 0.9569, 0.7928, 0.3528], ["O", 0.7177, 0.0605, 0.8734], ["Si", 0.097, 0.3589, 0.0182], ["O", 0.4987, 0.8558, 0.3246], ["O", 0.5217, 0.4976, 0.996], ["O", 0.7048, 0.5227, 0.2953], ["O", 0.1506, 0.9411, 0.786], ["Ca", 0.3126, 0.0476, 0.7161], ["Ca", 0.8512, 0.5774, 0.3954], ["O", 0.7762, 0.1067, 0.6581], ["Ca", 0.9963, 0.3399, 0.7593], ["O", 0.0532, 0.6115, 0.651], ["O", 0.0975, 0.823, 0.6156], ["O", 0.1518, 0.4125, 0.6617], ["O", 0.4479, 0.0673, 0.4061], ["O", 0.3109, 0.0901, 0.9161], ["O", 0.5335, 0.6383, 0.299], ["O", 0.9342, 0.1677, 0.8071], ["O", 0.1776, 0.4615, 0.9853], ["O", 0.7709, 0.4492, 0.0907], ["Si", 0.302, 0.0034, 0.0214], ["Si", 0.552, 0.3754, 0.5429], ["Si", 0.4174, 0.1862, 0.4685], ["Si", 0.4672, 0.5956, 0.9258], ["O", 0.0671, 0.3401, 0.1514], ["O", 0.4095, 0.7569, 0.1594], ["Ca", 0.8533, 0.2797, 0.06], ["Si", 0.1664, 0.5392, 0.6146], ["O", 0.168, 0.2408, 0.9936], ["Ca", 0.9083, 0.3016, 0.436], ["O", 0.9934, 0.4689, 0.324], ["Ca", 0.3349, 0.4244, 0.755], ["O", 0.3435, 0.8763, 0.9873], ["O", 0.3389, 0.2904, 0.1803], ["O", 0.5367, 0.1223, 0.9951], ["Ca", 0.0317, 0.0432, 0.9077], ["Si", 0.5242, 0.04, 0.1042], ["O", 0.663, 0.3586, 0.6204], ["Ca", 0.1681, 0.6262, 0.3144], ["O", 0.4793, 0.8884, 0.538], ["O", 0.8336, 0.7535, 0.3163], ["Si", 0.4372, 0.7359, 0.2914], ["O", 0.4395, 0.4131, 0.603], ["O", 0.5019, 0.7225, 0.9622], ["O", 0.5492, 0.9068, 0.0726], ["O", 0.2059, 0.2179, 0.7746], ["Si", 0.094, 0.9539, 0.6612], ["O", 0.8633, 0.126, 0.397], ["O", 0.603, 0.076, 0.2015], ["O", 0.7165, 0.6475, 0.8445], ["Si", 0.3308, 0.3614, 0.2928], ["O", 0.1281, 0.679, 0.918], ["Si", 0.6753, 0.0723, 0.7403], ["Ca", 0.6786, 0.1552, 0.3487], ["O", 0.3307, 0.266, 0.395], ["O", 0.9693, 0.2188, 0.6014], ["O", 0.827, 0.4498, 0.7572], ["Si", 0.0836, 0.3793, 0.2855], ["O", 0.6796, 0.5702, 0.6426], ["O", 0.6804, 0.2777, 0.9615], ["O", 0.3868, 0.0444, 0.1216], ["O", 0.6498, 0.9768, 0.4133], ["Si", 0.6334, 0.1652, 0.9083]]}, "structure_after_r2scan": {"lattice_angstrom": [[11.738, 0.276, 0.046], [0.276, 11.82, 0.1], [0.046, 0.1, 12.086]], "sites_fractional": [["O", 0.2041, 0.6381, 0.1183], ["O", 0.9107, 0.7636, 0.7143], ["O", 0.5148, 0.6219, 0.7959], ["O", 0.4156, 0.4672, 0.3253], ["Ca", 0.1586, 0.2231, 0.5364], ["O", 0.5999, 0.1953, 0.7835], ["O", 0.6219, 0.7915, 0.7175], ["Ca", 0.1903, 0.1495, 0.192], ["Si", 0.9031, 0.1259, 0.6605], ["Ca", 0.38, 0.5953, 0.526], ["O", 0.9119, 0.1067, 0.0278], ["Ca", 0.9267, 0.6193, 0.8305], ["Si", 0.4551, 0.8044, 0.0597], ["O", 0.8462, 0.4711, 0.5299], ["Ca", 0.6882, 0.8773, 0.2519], ["O", 0.9529, 0.7256, 0.4875], ["Ca", 0.1085, 0.8062, 0.1145], ["Si", 0.7192, 0.4268, 0.1939], ["Si", 0.2614, 0.2101, 0.9007], ["Ca", 0.2413, 0.7492, 0.7812], ["O", 0.0154, 0.0565, 0.2234], ["O", 0.5947, 0.464, 0.436], ["O", 0.9971, 0.3728, 0.9451], ["O", 0.9551, 0.9344, 0.401], ["Si", 0.9958, 0.7329, 0.6161], ["Si", 0.9156, 0.0395, 0.3227], ["O", 0.0871, 0.2572, 0.3512], ["O", 0.8271, 0.003, 0.2195], ["O", 0.78, 0.3125, 0.2467], ["O", 0.21, 0.4262, 0.2899], ["O", 0.3289, 0.6152, 0.925], ["Ca", 0.4771, 0.3196, 0.0532], ["O", 0.2679, 0.5755, 0.6867], ["Si", 0.5572, 0.5062, 0.3091], ["Si", 0.528, 0.9495, 0.4338], ["O", 0.1796, 0.9835, 0.082], ["Si", 0.2059, 0.5959, 0.9937], ["Si", 0.6448, 0.6615, 0.759], ["O", 0.397, 0.8671, 0.7266], ["O", 0.9496, 0.8942, 0.0581], ["O", 0.5767, 0.4126, 0.2027], ["O", 0.569, 0.0051, 0.6854], ["O", 0.9594, 0.9962, 0.6507], ["O", 0.1976, 0.5562, 0.4873], ["O", 0.3567, 0.1949, 0.6054], ["Ca", 0.7041, 0.4468, 0.9048], ["Si", 0.7688, 0.4686, 0.6386], ["O", 0.5473, 0.2517, 0.4851], ["O", 0.3322, 0.7202, 0.3835], ["O", 0.0572, 0.7645, 0.291], ["O", 0.1719, 0.035, 0.5868], ["O", 0.3697, 0.2857, 0.9015], ["Si", 0.5209, 0.8769, 0.6727], ["Si", 0.9286, 0.0113, 0.1198], ["Si", 0.9515, 0.8011, 0.3692], ["O", 0.7228, 0.0456, 0.8513], ["Si", 0.1067, 0.3607, 0.0215], ["O", 0.4959, 0.8672, 0.3296], ["O", 0.5181, 0.4763, 0.9607], ["O", 0.7063, 0.5323, 0.2786], ["O", 0.1355, 0.9356, 0.7818], ["Ca", 0.3051, 0.0449, 0.7188], ["Ca", 0.8456, 0.5884, 0.3869], ["O", 0.7651, 0.1102, 0.6372], ["Ca", 0.0073, 0.3221, 0.7593], ["O", 0.0461, 0.6042, 0.653], ["O", 0.104, 0.8173, 0.6097], ["O", 0.1474, 0.3972, 0.6389], ["O", 0.4433, 0.0651, 0.4407], ["O", 0.299, 0.0731, 0.9121], ["O", 0.5291, 0.6453, 0.3029], ["O", 0.9207, 0.159, 0.7874], ["O", 0.1949, 0.4577, 0.9963], ["O", 0.7708, 0.4535, 0.0749], ["Si", 0.2974, 0.9897, 0.0199], ["Si", 0.5657, 0.38, 0.5392], ["Si", 0.4216, 0.193, 0.4891], ["Si", 0.4686, 0.5972, 0.9219], ["O", 0.0646, 0.342, 0.151], ["O", 0.3936, 0.772, 0.1747], ["Ca", 0.8687, 0.2829, 0.0666], ["Si", 0.1626, 0.5308, 0.6127], ["O", 0.1779, 0.2368, 0.009], ["Ca", 0.8978, 0.3145, 0.429], ["O", 0.9874, 0.4652, 0.3237], ["Ca", 0.3316, 0.3665, 0.726], ["O", 0.3548, 0.8669, 0.9833], ["O", 0.352, 0.2853, 0.1919], ["O", 0.5464, 0.1043, 0.9841], ["Ca", 0.9463, 0.9901, 0.8738], ["Si", 0.5224, 0.0352, 0.0991], ["O", 0.6769, 0.368, 0.6181], ["Ca", 0.1874, 0.6217, 0.3148], ["O", 0.5089, 0.8647, 0.5388], ["O", 0.8317, 0.7692, 0.3173], ["Si", 0.4327, 0.7493, 0.303], ["O", 0.4523, 0.4264, 0.5976], ["O", 0.514, 0.6982, 0.9997], ["O", 0.5528, 0.8969, 0.0836], ["O", 0.1956, 0.2238, 0.7859], ["Si", 0.0935, 0.9499, 0.6538], ["O", 0.8576, 0.14, 0.3872], ["O", 0.5908, 0.0793, 0.198], ["O", 0.7315, 0.6357, 0.8578], ["Si", 0.337, 0.3609, 0.2994], ["O", 0.1127, 0.6658, 0.9177], ["Si", 0.6673, 0.0847, 0.7266], ["Ca", 0.6734, 0.163, 0.3349], ["O", 0.3356, 0.2694, 0.4062], ["O", 0.9641, 0.2211, 0.5865], ["O", 0.839, 0.4454, 0.7526], ["Si", 0.083, 0.376, 0.2833], ["O", 0.6854, 0.5852, 0.6519], ["O", 0.6964, 0.2586, 0.9719], ["O", 0.3825, 0.0451, 0.111], ["O", 0.6542, 0.9833, 0.4067], ["Si", 0.6481, 0.1556, 0.9078]]}, "run_times": ["r²SCAN and HSE06 on the channel's crystal in our DFT code (4 atoms): 11 s on 16 vCPUs (Intel Xeon).", "melt, quench and vibrations of the glass with PET-MAD, 6 runs (117 atoms): 1,856 to 2,880 s each on 4 vCPUs (AMD EPYC).", "r²SCAN relaxation of the glass in our DFT code, 6 runs (117 atoms): 149 to 402 s each on 16 vCPUs (AMD EPYC).", "levels of the glass in our DFT code, once with HSE06 and twice with dielectric-dependent PBE0, 6 runs (117 atoms): 276 to 575 s each on 16 vCPUs (AMD EPYC).", "melt and quench of the insulator on the channel with PET-MAD, 10 runs (294 atoms): 819 to 5,974 s each on 16 vCPUs (AMD EPYC, Intel Xeon).", "r²SCAN relaxation of the stack in our DFT code, 10 runs (384 atoms): 336 to 819 s each on 16 vCPUs (AMD EPYC, Intel Xeon)."]}